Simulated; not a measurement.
{"formula": "Cu3Al", "space_group": "Pmmn", "property": "dilute substitutional solute", "of": {"solute": "Ca"}, "method": {"name": "r²SCAN supercell, relaxed in a fixed cell and corrected for its strain", "program": "dft", "known_error": "In pure non-magnetic metals, plain r²SCAN missed 22 measured heats of solution by 0.13 eV on average and up to 0.5, 32 changes of volume by 0.6 Å³ and up to 3.8, with transition metals' the worst, and 18 bindings with a vacancy by 0.07 eV and up to 0.2, and all three heats at saturation were 0.3 to 0.7 eV too high; no compound was checked."}, "notes": ["One atom of Ca took the place of one of Al or Cu in a supercell of 64 atoms that repeats every 9.8 Å, and the atoms were relaxed in the fixed cell. Each of three unlike sites was calculated.", "An element's sites are numbered in the order in which the structure lists them."], "values": {"replaces": "Al", "heat_of_solution_from_its_element_eV": 1.23, "chemical_potential_of_the_replaced_atom_for_that_heat_from_its_element_eV": -0.69, "heat_of_solution_at_saturation_eV": 1.72, "change_of_volume_Å3_per_solute_atom": 12.8}, "structure": {"origin_choice": 2, "cell": {"a": 4.189, "b": 5.119, "c": 4.492}, "sites": [["Cu", "2a", 0.25, 0.25, 0.1661], ["Cu", "4e", 0.25, 0.0009, 0.6627], ["Al", "2b", 0.25, 0.75, 0.1632]], "relaxed_in": "r²SCAN", "starting_structure": "a calculated one from the Materials Project"}, "ground_state": {"method": "r²SCAN", "program": "dft", "energy_above_hull_meV_per_atom": 0, "magnetic_order": "none"}, "notes_on_the_results": {"notes": ["Its heat of solution on Al is 1.23 eV, counted from fcc Ca (space group Fm-3m). That is for the growth of the host that favours the solute most, with a chemical potential, counted from the element at 0 K, of −0.69 eV for Al, in equilibrium with solid Cu₁₀Al₃ (structure by analogy). The heat would be 2.16 eV on Cu2 and 2.25 eV on Cu1, in the growth that favours each. So those differences needn't be site preferences. The Ca prefers the site of Al to that of Cu2 by 0.96 eV where the host is grown poorest in Al, and the site of Al to that of Cu2 by 0.84 eV where it is poorest in Cu. At saturation the heat on Al is 1.72 eV, with chemical potentials, counted from the elements at 0 K, of −0.48 eV for Ca and −0.68 eV for Al, in equilibrium with solid CaCu₅ from the Materials Project and solid CaCu₆Al₅ (structure by analogy). That heat depends on how stable solid CaCu₆Al₅ really is, for which only a predicted structure was used. The higher the heat at saturation, the less dissolves.", "With the Ca on Al, relaxing moves the nearest atoms: 12 Cu by 0.12 Å outwards on average. The Ca ends 0.03 Å off the site, and as nearest neighbours has 12 Cu at 2.66 to 2.71 Å. By the cell's stress and the host's bulk modulus, each atom of Ca would swell the crystal by 12.8 Å³, or 106% of a mean atom's volume. For the fixed cell's strain, 0.06 eV has been taken off its energy there. For a large misfit, larger cells changed the heats by up to 0.2 eV in our three tests, and may change them by more. This state has no moments, and no run started with one on the solute.", "On Cu2 the Ca would change the volume by +17.2 Å³, and has 8 Cu at 2.64 to 2.72 Å and 4 Al at 2.75 to 2.82 Å. On Cu1 it would change the volume by +17.4 Å³, and has 8 Cu at 2.62 to 2.74 Å and 4 Al at 2.75 to 2.84 Å.", "No site between the atoms was calculated. Each cell was relaxed again after the Ca had been pushed 0.3 Å off its place, so that no symmetry could hold it. That gained no more than 0.02 eV. A lower form may still have been missed. Zero-point motion and the entropy of vibrations are left out."]}, "run_times": {"this_property": ["Choice of a supercell: 3 s on 16 vCPUs (AMD EPYC).", "r²SCAN single point (8 atoms, 1,728 k-points): 33 s on 4 vCPUs (Intel Xeon 6975P-C).", "r²SCAN single point, 8 runs: from 13 s (8 atoms, 1,728 k-points) to 5.4 min (64 atoms, 6×6×6 k-mesh) on 16 vCPUs (AMD EPYC), summing to 20 min.", "r²SCAN relaxation in a fixed cell, 9 runs (64 atoms, 3×3×3 k-mesh): from 64 s (4 steps) to 3.3 min (5 steps) on 16 vCPUs (AMD EPYC), summing to 15 min.", "Together these used 9.6 vCPU-hours.", "Its runs, timed or not, include those on the perfect crystal, but not any shared ones behind its elements' energies and its competing phases."]}}